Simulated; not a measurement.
{"material": "Ti(0001) on Li₂O(110) (antifluorite structure)", "family": "metal films on oxides and halides", "design": {"metal": "Ti(0001)", "substrate": "Li2O(110)"}, "interface": "Ti(0001) on Li₂O(110) (antifluorite structure)", "metal_structure": "hcp", "model": "A clean film on a clean face, at 0 K. It is strained to a common cell with at least six of its atoms to a layer, and never to a smaller one or a multiple of that, even where the two lattices match, so it usually meets the face at many different sites. The work of adhesion is the work to part them, or twice the metal's surface energy if that is less. The contact angle follows from it by the Young–Dupré equation.", "method": "r²SCAN+rVV10 with PAW at 450 eV, in the DFT code. The learned potential PET-MAD searched for the face's reconstruction and the film's placing, and DFT relaxed the lowest that it found, with the ceramic's lower half held and the film's outer layers rigid. There is no dipole correction. Each material's crystal and surface energy, and an insulator's band edges, were calculated once beforehand, and aren't among this design's timed runs.", "check_against_measurements": {"summary": "The work of adhesion was compared with published wetting, mostly read at second hand (Harding 1970, Ogino 1973, Li 1992, Gladkikh 2015, and others). Nearly all is of liquid drops, whose works were divided by 0.78, the median ratio of the liquids' measured tensions to the calculated surface energies. On 46 pairs, changes were 0.73 J/m² off, against 0.84 for predicting none, but changes of substrate alone were no better than predicting none, and Fe, Co and Ni on silica came out about 1 J/m² too low. So the least change is supported only for a change of metal. A single contact angle, fitted to all pairs, does better, at 0.60. Pairs that reacted in the laboratory were left out, though some are allowed here, such as Ti on MgO. The angle was not scored, and the height and the barrier are unchecked. Three pairs that were found later, on Y₂O₃ and BaTiO₃, were missed by 0.4 to 0.6 J/m², and leave those figures nearly as they are. Only 16 of the listed crystals were compared, so the rest are unchecked, as are films of Sb, Bi and compounds.", "properties": {"work of adhesion": {"bar": "missed, with an error in a change of 0.73 J/m² where at most 0.45 was allowed, and 73% of signs right where 80% were needed", "least_change_taken_as_resolved": "0.8 J/m²"}}, "failed": {"a work of adhesion's change between two substrates": "an error in a change of 0.68 J/m², against a bar of 0.45 and 0.60 for predicting no change"}}, "caution": "Some of these results are doubtful; see the notes after them.", "work_of_adhesion_J_per_m2": 2.16, "work_to_part_J_per_m2": 2.16, "work_to_part_before_sides_relax_J_per_m2": 2.96, "work_to_part_by_PET_MAD_J_per_m2": 2.15, "given_back_as_sides_relax_J_per_m2": {"film": 0.58, "ceramic": 0.22}, "contact_angle_degrees": 96, "metal_surface_energy_J_per_m2": 2.4, "ceramic_surface_energy_mean_of_both_faces_J_per_m2": 1.21, "first_layer_above_highest_ceramic_atom_angstrom": 2.3, "first_layer_to_nearest_ceramic_atom": {"Ti–Li": {"least_angstrom": 2.72, "mean_angstrom": 2.86, "film_atoms": 10, "film_atoms_near_the_least": 10, "near_means_within_angstrom": 0.35}, "Ti–O": {"least_angstrom": 1.95, "mean_angstrom": 2.96, "film_atoms": 10, "film_atoms_near_the_least": 5, "near_means_within_angstrom": 0.35}}, "in_the_top_angstrom_of_a_cell_of_the_bare_face": "2 Li and 1 O", "area_angstrom2": 73.6, "film_principal_strains": [0.0427, -0.0496], "angle_as_laid_between_film_shortest_in_plane_bond_and_face_shortest_repeat_degrees": 8.9, "k_mesh": [5, 2, 1], "electron_barrier_with_HSE06_edges_eV": 2.23, "ceramic_HSE06_gap_on_its_mesh_eV": 6.67, "barrier_range_over_the_middle_atoms_eV": 0.23, "barrier_definition": "The bulk's HSE06 conduction edge, lined up on the electrostatic potential at the slab's middle atoms, less the slab's r²SCAN+rVV10 Fermi level. The range is the span of those atoms' line-ups. That span is between single sites of a thin, relaxed slab, and isn't the mean's error. In 173 test designs the innermost atoms alone moved the mean by at most about 0.25 eV.", "bulk_HSE06_and_r2SCAN_edges_seconds_on_16_CPUs": 6, "structure_relaxed_by_PET_MAD": {"cell_angstrom": [[3.226, 4.562, 0.0], [-9.677, 9.124, 0.0], [0.0, 0.0, 28.571]], "elements": ["Li", "Li", "Li", "Li", "Li", "Li", "Li", "Li", "Li", "Li", "O", "O", "O", "O", "O", "Li", "Li", "Li", "Li", "Li", "O", "O", "O", "O", "O", "Li", "Li", "Li", "Li", "Li", "Li", "Li", "Li", "Li", "Li", "Li", "Li", "Li", "Li", "Li", "O", "O", "O", "O", "O", "Li", "Li", "Li", "Li", "Li", "Li", "Li", "Li", "Li", "Li", "O", "O", "O", "O", "O", "Li", "Li", "Li", "Li", "Li", "Li", "Li", "Li", "Li", "Li", "O", "O", "O", "O", "O", "Li", "Li", "Li", "Li", "Li", "O", "O", "O", "O", "O", "Li", "Li", "Li", "Li", "Li", "Ti", "Ti", "Ti", "Ti", "Ti", "Ti", "Ti", "Ti", "Ti", "Ti", "Ti", "Ti", "Ti", "Ti", "Ti", "Ti", "Ti", "Ti", "Ti", "Ti", "Ti", "Ti", "Ti", "Ti", "Ti", "Ti", "Ti", "Ti", "Ti", "Ti", "Ti", "Ti", "Ti", "Ti", "Ti", "Ti", "Ti", "Ti", "Ti", "Ti"], "positions_angstrom": [[-4.838, 10.15, 5.5], [-1.612, 5.588, 5.5], [-4.838, 5.588, 5.5], [-8.064, 10.15, 5.5], [1.613, 5.588, 5.5], [-8.065, 8.092, 5.501], [-1.613, 8.092, 5.501], [-4.839, 8.092, 5.501], [1.613, 3.53, 5.501], [-1.613, 3.53, 5.501], [-6.45, 9.121, 5.582], [-3.225, 4.559, 5.582], [-3.225, 9.121, 5.582], [-6.45, 13.683, 5.582], [0.001, 4.559, 5.582], [-6.452, 12.541, 7.095], [-3.227, 7.979, 7.095], [-6.452, 7.979, 7.095], [-0.001, 3.417, 7.095], [-3.227, 3.417, 7.095], [-4.839, 11.403, 7.055], [-1.613, 6.841, 7.055], [-4.839, 6.841, 7.055], [-8.064, 11.403, 7.055], [-1.613, 2.279, 7.055], [-6.451, 10.264, 7.096], [-3.225, 5.702, 7.096], [-3.225, 10.264, 7.096], [0.0, 1.14, 7.096], [0.0, 5.702, 7.096], [-4.839, 10.264, 8.714], [-1.613, 5.702, 8.714], [-4.839, 5.702, 8.714], [-8.064, 10.264, 8.714], [1.613, 5.702, 8.714], [-8.064, 7.983, 8.714], [-1.613, 7.983, 8.714], [-4.839, 7.983, 8.714], [1.613, 3.421, 8.714], [-1.613, 3.421, 8.714], [-6.452, 9.124, 8.714], [-3.226, 4.562, 8.714], [-3.226, 9.124, 8.714], [0.0, 0.0, 8.714], [-0.0, 4.562, 8.714], [-6.448, 12.546, 10.304], [-3.228, 7.982, 10.299], [-6.453, 7.984, 10.306], [0.004, 3.421, 10.302], [-3.226, 3.422, 10.296], [-6.451, 10.266, 10.31], [-3.23, 5.703, 10.307], [-3.226, 10.266, 10.307], [0.005, 1.142, 10.304], [0.0, 5.704, 10.297], [-4.837, 11.406, 10.37], [-1.613, 6.843, 10.358], [-4.84, 6.844, 10.362], [1.616, 2.28, 10.362], [-1.611, 2.28, 10.357], [-4.837, 10.254, 11.931], [-1.605, 5.689, 11.912], [-4.848, 5.691, 11.931], [-8.059, 10.253, 11.929], [1.612, 5.689, 11.909], [-8.063, 8.004, 11.934], [-1.611, 8.003, 11.908], [-4.838, 8.003, 11.919], [1.622, 3.439, 11.921], [-1.619, 3.441, 11.908], [-6.446, 9.126, 12.002], [-3.224, 4.561, 11.98], [-3.227, 9.125, 11.995], [-9.674, 9.125, 11.994], [0.003, 4.563, 11.979], [-6.44, 12.545, 13.582], [-3.209, 7.971, 13.546], [-6.447, 7.961, 13.564], [-0.012, 3.418, 13.536], [-3.234, 3.42, 13.553], [-4.833, 11.418, 13.603], [-1.602, 6.837, 13.543], [-4.828, 6.832, 13.544], [1.611, 2.289, 13.545], [-1.62, 2.291, 13.542], [-6.437, 10.271, 13.593], [-3.206, 5.694, 13.552], [-3.254, 10.253, 13.608], [-0.019, 1.141, 13.562], [0.011, 5.7, 13.563], [-3.231, 18.256, 16.4], [-4.894, 15.995, 15.495], [-8.059, 16.008, 15.506], [-6.42, 18.233, 16.387], [-9.703, 18.285, 16.393], [-12.898, 18.273, 16.405], [-8.066, 20.529, 15.508], [-11.227, 20.53, 15.492], [-14.491, 20.578, 15.602], [-12.859, 22.842, 16.372], [-4.893, 13.284, 18.508], [-3.593, 15.842, 18.089], [-6.578, 15.882, 18.141], [-4.909, 18.119, 18.566], [-8.079, 18.248, 18.539], [-11.216, 18.435, 18.569], [-9.689, 15.964, 18.114], [-9.53, 20.647, 18.181], [-12.473, 20.761, 18.106], [-14.383, 18.771, 18.531], [-4.397, 16.52, 20.758], [-6.01, 14.239, 20.758], [-8.913, 14.696, 20.758], [-7.3, 16.977, 20.758], [-10.203, 17.433, 20.758], [-13.106, 17.889, 20.758], [-8.59, 19.714, 20.758], [-11.493, 20.17, 20.758], [-14.396, 20.626, 20.758], [-12.784, 22.907, 20.758], [-6.117, 12.567, 23.071], [-4.504, 14.848, 23.071], [-7.407, 15.304, 23.071], [-5.794, 17.585, 23.071], [-8.698, 18.041, 23.071], [-11.601, 18.497, 23.071], [-10.31, 15.76, 23.071], [-9.988, 20.778, 23.071], [-12.891, 21.234, 23.071], [-14.504, 18.953, 23.071]]}, "structure_relaxed_by_DFT": {"cell_angstrom": [[3.226, 4.562, 0.0], [-9.677, 9.124, 0.0], [0.0, 0.0, 28.571]], "elements": ["Li", "Li", "Li", "Li", "Li", "Li", "Li", "Li", "Li", "Li", "O", "O", "O", "O", "O", "Li", "Li", "Li", "Li", "Li", "O", "O", "O", "O", "O", "Li", "Li", "Li", "Li", "Li", "Li", "Li", "Li", "Li", "Li", "Li", "Li", "Li", "Li", "Li", "O", "O", "O", "O", "O", "Li", "Li", "Li", "Li", "Li", "Li", "Li", "Li", "Li", "Li", "O", "O", "O", "O", "O", "Li", "Li", "Li", "Li", "Li", "Li", "Li", "Li", "Li", "Li", "O", "O", "O", "O", "O", "Li", "Li", "Li", "Li", "Li", "O", "O", "O", "O", "O", "Li", "Li", "Li", "Li", "Li", "Ti", "Ti", "Ti", "Ti", "Ti", "Ti", "Ti", "Ti", "Ti", "Ti", "Ti", "Ti", "Ti", "Ti", "Ti", "Ti", "Ti", "Ti", "Ti", "Ti", "Ti", "Ti", "Ti", "Ti", "Ti", "Ti", "Ti", "Ti", "Ti", "Ti", "Ti", "Ti", "Ti", "Ti", "Ti", "Ti", "Ti", "Ti", "Ti", "Ti"], "positions_angstrom": [[-4.838, 10.15, 5.5], [-1.612, 5.588, 5.5], [-4.838, 5.588, 5.5], [-8.064, 10.15, 5.5], [1.613, 5.588, 5.5], [-8.065, 8.092, 5.501], [-1.613, 8.092, 5.501], [-4.839, 8.092, 5.501], [1.613, 3.53, 5.501], [-1.613, 3.53, 5.501], [-6.45, 9.121, 5.582], [-3.225, 4.559, 5.582], [-3.225, 9.121, 5.582], [-6.45, 13.683, 5.582], [0.001, 4.559, 5.582], [-6.452, 12.541, 7.095], [-3.227, 7.979, 7.095], [-6.452, 7.979, 7.095], [-0.001, 3.417, 7.095], [-3.227, 3.417, 7.095], [-4.839, 11.403, 7.055], [-1.613, 6.841, 7.055], [-4.839, 6.841, 7.055], [-8.064, 11.403, 7.055], [-1.613, 2.279, 7.055], [-6.451, 10.264, 7.096], [-3.225, 5.702, 7.096], [-3.225, 10.264, 7.096], [0.0, 1.14, 7.096], [0.0, 5.702, 7.096], [-4.839, 10.264, 8.714], [-1.613, 5.702, 8.714], [-4.839, 5.702, 8.714], [-8.064, 10.264, 8.714], [1.613, 5.702, 8.714], [-8.064, 7.983, 8.714], [-1.613, 7.983, 8.714], [-4.839, 7.983, 8.714], [1.613, 3.421, 8.714], [-1.613, 3.421, 8.714], [-6.452, 9.124, 8.714], [-3.226, 4.562, 8.714], [-3.226, 9.124, 8.714], [0.0, 0.0, 8.714], [0.0, 4.562, 8.714], [-6.448, 12.545, 10.319], [-3.23, 7.987, 10.315], [-6.455, 7.987, 10.322], [0.007, 3.419, 10.314], [-3.227, 3.423, 10.307], [-6.448, 10.266, 10.321], [-3.231, 5.706, 10.313], [-3.229, 10.269, 10.316], [0.008, 1.138, 10.316], [-0.002, 5.702, 10.306], [-4.838, 11.407, 10.343], [-1.613, 6.845, 10.329], [-4.84, 6.847, 10.333], [1.616, 2.279, 10.336], [-1.613, 2.279, 10.328], [-4.834, 10.262, 11.945], [-1.61, 5.688, 11.912], [-4.852, 5.697, 11.928], [-8.052, 10.245, 11.938], [1.607, 5.682, 11.906], [-8.069, 7.995, 11.951], [-1.609, 8.002, 11.915], [-4.84, 8.008, 11.931], [1.625, 3.428, 11.936], [-1.618, 3.432, 11.91], [-6.446, 9.132, 11.967], [-3.226, 4.564, 11.944], [-3.225, 9.132, 11.958], [-9.678, 9.118, 11.958], [-0.002, 4.56, 11.943], [-6.43, 12.56, 13.619], [-3.205, 8.02, 13.552], [-6.468, 8.003, 13.572], [-0.02, 3.444, 13.54], [-3.22, 3.445, 13.553], [-4.827, 11.421, 13.574], [-1.606, 6.841, 13.501], [-4.825, 6.851, 13.503], [1.596, 2.274, 13.514], [-1.622, 2.279, 13.497], [-6.409, 10.269, 13.598], [-3.222, 5.696, 13.531], [-3.251, 10.264, 13.594], [-0.027, 1.121, 13.526], [0.005, 5.687, 13.542], [-3.267, 18.247, 16.354], [-4.942, 15.941, 15.466], [-8.049, 15.948, 15.472], [-6.448, 18.219, 16.312], [-9.716, 18.263, 16.314], [-12.871, 18.239, 16.354], [-8.067, 20.496, 15.466], [-11.262, 20.531, 15.458], [-14.439, 20.56, 15.628], [-12.856, 22.847, 16.346], [-4.866, 13.27, 18.435], [-3.563, 15.867, 18.075], [-6.558, 15.874, 18.154], [-4.958, 18.132, 18.508], [-8.106, 18.236, 18.485], [-11.172, 18.404, 18.512], [-9.688, 15.948, 18.088], [-9.507, 20.618, 18.185], [-12.466, 20.73, 18.099], [-14.381, 18.76, 18.46], [-4.413, 16.514, 20.723], [-6.026, 14.233, 20.723], [-8.929, 14.69, 20.723], [-7.316, 16.971, 20.723], [-10.22, 17.427, 20.723], [-13.123, 17.883, 20.723], [-8.607, 19.708, 20.723], [-11.51, 20.164, 20.723], [-14.413, 20.62, 20.723], [-12.8, 22.901, 20.723], [-6.134, 12.561, 23.036], [-4.521, 14.842, 23.036], [-7.424, 15.298, 23.036], [-5.811, 17.579, 23.036], [-8.714, 18.035, 23.036], [-11.617, 18.491, 23.036], [-10.327, 15.754, 23.036], [-10.004, 20.772, 23.036], [-12.908, 21.228, 23.036], [-14.52, 18.947, 23.036]]}, "notes_on_the_results": {"warnings": ["The first layer's atoms have moved sideways against one another by 0.8 Å in rms, so that layer has turned or rearranged under the rest of the film, and the results are for that structure. In PET-MAD this placing takes 2.15 J/m² to part, against a median of 2.15 for all 16."]}, "run_times": ["search of a film's placings with PET-MAD (130 atoms): 141 s on 16 vCPUs (Intel Xeon).", "r²SCAN+rVV10 relaxation of a slab, 6 runs (40 to 130 atoms): 41 to 769 s each on 16 vCPUs (AMD EPYC, Intel Xeon).", "r²SCAN+rVV10 levels of a slab (130 atoms): 86 s on 16 vCPUs (AMD EPYC)."]}